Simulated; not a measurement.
{"formula": "Ba6AgAu2N", "space_group": "R3", "property": "band gap", "method": {"name": "HSE06, without phonons or spin–orbit coupling", "program": "dft", "known_error": "In our tests HSE06 closed several narrow gaps, of up to 0.3 eV, and an optical one of 0.75 eV. A zero can also be false where the real crystal has a lower symmetry."}, "notes": ["The calculation keeps the crystal's symmetry, so it could miss a gap that needs orbitals or charges to order, or atoms to pair."], "values": {"band_gap_eV": 0.0, "band_gap_with_spin_orbit_eV": null}, "structure": {"cell": {"a": 7.893, "c": 22.071}, "sites": [["Ba", "9b", 0.0074, 0.7174, 0], ["Ba", "9b", 0.0492, 0.3717, 0.5154], ["Ag", "3a", 0, 0, 0.4241], ["Au", "3a", 0, 0, 0.1102], ["Au", "3a", 0, 0, 0.5942], ["N", "3a", 0, 0, 0.9204]], "relaxed_in": "r²SCAN", "starting_structure": "a calculated one from the Alexandria database"}, "ground_state": {"method": "r²SCAN", "program": "dft", "energy_above_hull_meV_per_atom": 88, "band_gap_eV": 0.0, "band_gap_with_spin_orbit_eV": 0.0, "magnetic_order": "none"}, "notes_on_the_results": {"notes": ["HSE06 with spin–orbit coupling wasn't run, since so plain a metal would have no gap with it either."]}, "run_times": {"this_property": ["HSE06 single point with band energies (10 atoms, 50 k-points, bands at 11 k-points): 47 s on 16 vCPUs (AMD EPYC).", "HSE06 single point (10 atoms, 50 k-points): 18 s on 16 vCPUs (AMD EPYC).", "Together these used 17 vCPU-minutes."]}}